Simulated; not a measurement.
{"formula": "CdAl4As4Se", "space_group": "R3m", "property": "point defect", "of": {"defect": "Se on As's site", "site": ["As", "3a", 0, 0, 0.0512]}, "method": {"name": "r²SCAN supercell at one k-point, searched from several starting structures in PBEsol, corrected for its size, and set against HSE06's band edges", "program": "VASP 6.6.1, with our DFT code for the band edges and the permittivity, and pydefect 0.10.1 for the correction", "known_error": "This sort of defect wasn't checked systematically, but donors' levels deeper than 0.1 eV were 0.4 eV from measured ones on average, and anion vacancies' 0.6 eV; formation energies were 0.5 eV off for Schottky and Frenkel pairs, nearly all in halides, and a like calculation of neutral oxygen vacancies was 0.8 eV off."}, "notes": ["Only the nearest neighbours are listed, so longer bonds may be left out.", "The remaining notes are on the crystal's structure and ground state.", "The gap in r²SCAN is typically 20 to 30% too narrow, by our tests."], "caution": "Some of these results are doubtful; see the notes after them.", "structure": {"cell": {"a": 4.05, "c": 50.354}, "sites": [["Cd", "3a", 0, 0, 0], ["Al", "3a", 0, 0, 0.1964], ["Al", "3a", 0, 0, 0.4], ["Al", "3a", 0, 0, 0.5944], ["Al", "3a", 0, 0, 0.7982], ["As", "3a", 0, 0, 0.0512], ["As", "3a", 0, 0, 0.2455], ["As", "3a", 0, 0, 0.4491], ["As", "3a", 0, 0, 0.8473], ["Se", "3a", 0, 0, 0.642]], "relaxed_in": "r²SCAN", "starting_structure": "a calculated one, made by putting other elements into a structure from the Materials Project or the Crystallography Open Database and relaxing it with the learned potential PET-OMat"}, "values": {"host_band_gap_eV": 2.24, "stable_charges": [1, 0], "transition_levels": [{"charges": "+1/0", "above_valence_band_eV": 2.19, "below_conduction_band_eV": 0.04, "kind": "shallow donor"}], "formation_energy_with_fermi_level_at_valence_band_top_eV": {"+1": -0.93, "0": 1.26}, "formation_energy_with_fermi_level_in_mid_gap_eV": 0.19, "growth_for_these_energies": {"favours_the_defect": "most", "chemical_potentials_from_elements_at_0_K_eV": {"Se": -1.53, "As": -0.9}, "in_equilibrium_with": ["the phases into which the crystal would decompose, in its place", "elemental Cd", "solid AlAs from the Materials Project", "solid CdSe from the Materials Project", "solid CdAl₂Se₄ from the Materials Project"]}, "opposite_growth": {"chemical_potentials_from_elements_at_0_K_eV": {"Se": -1.3, "As": -0.11}, "in_equilibrium_with": ["the phases into which the crystal would decompose, in its place", "solid CdSe from the Materials Project", "solid Cd₃As₂ from the Materials Project", "solid CdAs₂ from the Materials Project"], "adds_to_formation_energy_eV": 0.56}}, "ground_state": {"method": "r²SCAN", "program": "our DFT code", "energy_above_hull_meV_per_atom": 11, "magnetic_order": "none"}, "notes_on_the_results": {"notes": ["Charges from +1 to −1 were calculated, in a supercell of 70 atoms whose images lie 10.7 Å apart. There, at one mean-value k-point, away from Γ, VASP relaxed twelve defect structures with PBEsol, and then, with r²SCAN, the best at each charge that the defect held. A relaxation stops, often at its first step in the second functional, once it is predicted to gain under 4 meV more in the first or 8 meV in the second, and that gain is counted. One that runs out of steps may have up to 50 meV left. The size correction (after Kumagai and Oba) uses a static permittivity of 10.2 to 10.5 by axis. Of three sites it is on the one that is lowest at a charge of +1, by 0.07 and 0.20 eV in PBEsol. Its other charges were started only there, and on another site its levels may differ. Of the four sites that As has, only three were calculated.", "Aligned by the mean electrostatic potential, HSE06's valence-band top lies 0.24 eV below r²SCAN's, and its conduction-band bottom 0.07 eV above r²SCAN's, whose gap is 1.93 eV with the supercell's settings. Unless it is said below, a deep level stays put while those edges move, so its depth changes by that edge's shift.", "The level (+1/0) is shallow: no deeper state of its electron was found by a search that began in PBEsol, and a hydrogen-like model with a calculated band mass of 0.35 free-electron masses binds it by roughly 0.045 eV.", "At a charge of +1, it has 3 Al at 2.55 Å and 1 Cd at 2.71 Å, where As had 3 Al at 2.46 Å and 1 Cd at 2.58 Å.", "These energies put the crystal 11 meV per atom above its competing phases of other formulas, which is within the functional's error, so it is taken as level with them, which narrows the chemical potentials' range or fixes them.", "At a charge of −1 the extra electrons spread widely from each of the search's usual starting structures that settled in PBEsol, whose conduction band lies too low. So four distorted starting structures were relaxed again at a k-point where that band lies 0.25 eV higher. None gave a settled structure with those electrons localised in the gap. A DX centre isn't ruled out.", "With the Fermi level less than 0.93 eV above the valence-band top its energy is below zero, so it would form until it had pushed the Fermi level back."]}, "run_times": {"this_property": ["Our DFT code, r²SCAN single point (10 atoms, 49 k-points): 10 s on 4 vCPUs (AMD EPYC).", "Our DFT code, HSE06 single point with band energies (10 atoms, 49 k-points, bands at 1 k-point): 46 s on 16 vCPUs (AMD EPYC).", "Our DFT code, r²SCAN single point with band energies (10 atoms, 100 k-points, bands at 4 k-points): 12 s on 4 vCPUs (AMD EPYC).", "Our DFT code, r²SCAN DFPT Γ-point phonons, permittivity and Born charges with their ground state (10 atoms, 100 k-points, 675-point k-mesh for the density and further k-points of its own for the field's response): 54 s on 16 vCPUs (AMD EPYC).", "pydefect, finite-size charge corrections, 11 runs: 2 to 3 s each on 4 vCPUs, summing to 23 s.", "Its runs, timed or not, include those on the perfect crystal, and any on an element, but not those behind its hull of competing phases."]}}